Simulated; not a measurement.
{"formula": "KLiSe2", "space_group": "I-42d", "property": "optical response and colour of a metal", "method": {"name": "r²SCAN+rVV10", "program": "dft", "known_error": "In our tests on 21 metals, its reflectance near 633 nm missed the measured one by 4 percentage points in the median, but by 19 to 28 in copper, TiN and AuAl₂, and in an earlier test by 38 in VN."}, "notes": ["The spectrum is that of independent particles, without local fields or spin–orbit coupling. The free electrons' damping isn't calculated, but taken as 0.1 eV. The transitions between bands are smeared by 0.1 eV, and their lifetimes, which would smooth peaks and dips, are left out.", "A reflectance is a flat surface's at normal incidence, and the colour is that of its mirror reflection in daylight. They and ε are means over polarisations. The film is free-standing and has that mean ε, and the sunlight is AM1.5G. The sphere is far smaller than the wavelength, and a value for a range is a mean over photon energy. The dip is the lowest clear local minimum from 390 to 750 nm, and its place is only rough.", "The lowest plasmon is taken as the first energy at which ε₁ rises through zero with an ε₂ under 2, or under 5 if that zero is sharp. The strongest peak of energy loss can lie far higher."], "caution": "The crystal's structure or ground state is in some doubt; see the notes after the results.", "structure": {"cell": {"a": 5.242, "c": 16.384}, "sites": [["K", "4a", 0, 0, 0], ["Li", "4b", 0, 0, 0.5], ["Se", "8d", 0.4389, 0.25, 0.125]], "relaxed_in": "r²SCAN+rVV10", "starting_structure": "a calculated one from the Alexandria database"}, "values": {"unscreened_plasma_energy_of_free_electrons_eV": 3.56, "least_unscreened_plasma_energy_over_polarisations_eV": 0.03, "polarisation_of_plasmon_and_onset": "across c", "lowest_plasmon_eV": 2.19, "interband_onset_eV": null, "width_of_clear_window_above_plasmon_eV": 0.52, "reflectance_percent": {"450 nm": 11, "550 nm": 8, "633 nm": 53, "650 nm": 56}, "permittivity_at_633_nm": {"ε1": 0.2, "ε2": 0.36}, "dip_in_reflectance": {"wavelength_nm": 520, "reflectance_percent": 4}, "interband_ε2": {"0.5 eV": 0.36, "0.75 eV": 0.1, "1 eV": 0.08, "1.25 eV": 0.24, "1.5 eV": 0.24, "2 eV": 0.19, "3 eV": 1.5, "5 eV": 1.4}, "colour_CIELAB": {"L*": 52, "a*": 47, "b*": 23, "C*": 53}, "sunlight_absorbed_by_an_opaque_piece_percent": 53, "daylight_through_a_10_nm_film_percent": 96, "width_of_hyperbolic_range_eV": 1.82, "absorption_of_a_small_sphere_in_water_um2_per_um3": {"400 to 700 nm": 14, "700 to 1350 nm": 27}, "mean_interband_ε2_from_800_to_2500_nm": 0.17}, "ground_state": {"method": "r²SCAN+rVV10", "program": "dft", "energy_above_hull_meV_per_atom": 115, "magnetic_order": "none"}, "notes_on_the_results": {"notes": ["The free electrons' plasma energy is 3.56 eV (4.4 across c and 0.0 along c). The plasmon is given for light polarised across c, where the crystal conducts best. With the transitions between bands, the lowest plasmon lies at 2.19 eV, where that polarisation's ε₁ rises through zero and ε₂, with the free electrons' part, is 0.43. By axis, the lowest plasmons are: 2.19 eV across c and none under 8 eV (a zero at 7.07 eV is too damped) along c.", "Up to 8 eV, the mean ε₂ of the transitions between bands has local peaks of 7.5 at 3.8 eV and 5.0 at 6.9 eV. For light polarised across c, the ε₂ of the transitions between bands is already over 1 at 0.3 eV, the lowest energy that is looked at, so no onset is given. But it falls under 1 higher up. Counting only energies below 5 eV, it stays there longest from 0.43 eV, and that stretch ends at 2.72 eV. It stays under 1 from the plasmon up to 2.72 eV, which is a clear window of 0.52 eV.", "At 633 nm, by axis, ε is −1.6 + 0.51i across c and 3.8 + 0.05i along c. Depending on the polarisation, it reflects 74% across c and 10% along c, a contrast of 64 points.", "Between 0.5 and 5 eV, a small sphere of it in water absorbs with its most prominent peak at 1.74 eV, where its cross-section for each volume is 193 μm² per μm³ and ε is −3.5 + 0.65i for the polarisation that absorbs most. The sphere's plasmon needs ε₁ near −3.5 and a small ε₂.", "From 0.3 eV, the lowest energy that is looked at, to 2.12 eV the crystal is hyperbolic: ε₁ is negative for one polarisation and positive for another, and in both larger in size than ε₂. The loss matters least at 1.00 eV, where ε is −20 + 2.0i across c and 3.7 + 0.02i along c. Its upper end is set by the negative ε₁, and just beyond it ε is −0.40 + 0.45i across c. The next widest such range is from 4.18 to 4.45 eV.", "The remaining notes are on the crystal's structure and ground state.", "The ground state's bands, in r²SCAN+rVV10, touch or overlap only slightly, and that functional can close a real gap."]}, "run_times": {"this_property": ["r²SCAN+rVV10 single point with independent-particle optics (8 atoms, 288 k-points, 144-point k-mesh for the optics, 107 bands, k·p interpolation between the k-points): 29 s on 4 vCPUs (AMD EPYC)."]}}